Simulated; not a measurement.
{"formula": "LaB2C", "space_group": "R-3m", "property": "plasma frequency and Fermi velocity", "method": {"name": "r²SCAN", "program": "The DFT code and BoltzTraP2 26.3.1", "known_error": "In our tests on 28 metals, its plasma frequencies missed the measured ones by 13% in the median and were mostly too high, most of all in the magnets Fe and FeSn, at 1.7 and 2.6 times the measured."}, "notes": ["BoltzTraP2 interpolated the bands from 1089 irreducible k-points. The sums over the Fermi surface are at 300 K, without spin–orbit coupling. The plasma frequency is Drude's, unscreened. All electrons are taken to have one mean free path λ, which isn't calculated. Correlations that make electrons heavier are left out."], "caution": "The crystal's structure or ground state is in some doubt; see the notes after the results.", "values": {"plasma_frequency_eV": 3.57, "rms_fermi_velocity_1e5_m_per_s": 4.58, "resistivity_times_mean_free_path_1e-16_ohm_m2": 18.6, "lowest_plasma_frequency_eV": 2.65, "highest_plasma_frequency_eV": 3.96, "resistivity_times_mean_free_path_along_best_axis_1e-16_ohm_m2": 15.4, "resistivity_times_mean_free_path_along_worst_axis_1e-16_ohm_m2": 31.7}, "structure": {"cell": {"a": 6.715, "c": 11.953}, "sites": [["La", "3a", 0, 0, 0], ["La", "6c", 0, 0, 0.3099], ["B", "18g", 0.2778, 0, 0.5], ["C", "9d", 0.5, 0, 0.5]], "relaxed_in": "r²SCAN", "starting_structure": "a calculated one, made by putting other elements into a structure from the Materials Project or the Crystallography Open Database and relaxing it with the learned potential PET-OMat"}, "ground_state": {"method": "r²SCAN", "program": "dft", "energy_above_hull_meV_per_atom": 22, "magnetic_order": "none"}, "notes_on_the_results": {"notes": ["The plasma frequency is 3.96 eV in the ab plane and 2.65 along c, with a root mean square of 3.57. On their own k-mesh, these sums have 0.30 states per eV and atom at the Fermi level.", "The resistivity times λ is 15.4 × 10⁻¹⁶ Ω m² in the ab plane and 31.7 along c, with a harmonic mean of 18.6.", "The remaining notes are on the crystal's structure and ground state.", "Learned potentials relaxed some other structures of this formula and put them higher, and DFT didn't calculate them, so one may still be lower."]}, "run_times": {"this_property": ["r²SCAN single point with band energies (12 atoms, 7×7×7 k-mesh, bands at 58 k-points): 9 s on 4 vCPUs (AMD EPYC).", "r²SCAN single point with band energies, 6 runs (12 atoms, 7×7×7 k-mesh): from 7 s (bands at 320 k-points) to 18 s (bands at 1,089 k-points) on 16 vCPUs (AMD EPYC), summing to 61 s.", "BoltzTraP2, band interpolation and Boltzmann transport, 4 runs (12 atoms, 4 bands): from 3 s (380 irreducible k-points) to 8 s (1,089 irreducible k-points) on 4 vCPUs, summing to 19 s.", "Together these used 18 vCPU-minutes."]}}